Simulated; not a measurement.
{"property": "capture of carriers at a defect's level", "host": "bixbyite In₂O₃", "formula": "In2O3", "space_group": "Ia-3", "defect": "Be on a site of In", "symbol": "Be_In", "level": "(+1/0)", "lies_on": "site 2 of In's 2 kinds (6 O at a mean 2.19 Å in the crystal)", "series": ["Capture at the levels of Be_In in bixbyite In₂O₃", "Capture at the (+1/0) level of Be_In in bixbyite In₂O₃, alone and with a neighbouring defect", "Capture at the (+1/0) level of defects on a site of In in bixbyite In₂O₃", "Capture at the (+1/0) level of Be on a cation's site, in several hosts"], "method": "Every value is calculated by DFT, and not measured, in our plane-wave PAW DFT code. Each is under its method's name: the screened hybrid HSE06; DD-r²SCAN, which is r²SCAN with a share of 1/ε∞ = 0.232 of unscreened exact exchange; the middle-range hybrid HISS; or plain r²SCAN, whose gap is too narrow. The cell has 160 sites, on r²SCAN's lattice, with one mean-value k-point and smooth cutoffs centred on 510 eV (HSE06 and HISS) and 540 eV (DD-r²SCAN and r²SCAN). Each charge's start came from a search of many sites, shapes and spins in r²SCAN and HSE06, on an earlier build. HSE06 relaxed those starts. To find two states that a downhill path joins, one charge's structure is then given the other charge and relaxed. Each method relaxed both states at those spins, and followed each along the line through the minima, with closed shells kept unpolarised. Lower electronic states were searched for at both minima's structures, and not at the other points. The points take a looser SCF tolerance than the default, which moved a test's energy by under 0.2 meV. Where the carrier leaves its orbital on the defect, the difference of the two curves is extended as a straight line. Levels have Kumagai and Oba's correction (Phys. Rev. B 89, 195205), and count from that method's own band edges. The ions beyond the cell are added, as a second vibration that a point charge displaces, to the relaxation energies, Huang–Rhys factors, light, barriers and cross-sections. Cross-sections follow Alkauskas, Yan and Van de Walle (Phys. Rev. B 90, 075202), on each method's anharmonic curves. All take HSE06's electron–phonon coupling with the bands within 26 meV of the edge, uncorrected for the cell's charge, and a point charge's Sommerfeld factor at HSE06's harmonic mean mass. That analysis is by our own code. There is no spin–orbit coupling, dispersion term, vibrational entropy or narrowing of the gap by vibrations.", "lab_check": {"result": "This kind missed most of the marks that were set before it was compared with measurements. Only its levels passed. The figures are HSE06's, mostly for Si, Ge and GaN, and no gate oxide or silicon nitride was checked.", "levels": "Passed in HSE06 and DD-r²SCAN, and missed in the other two. 55 of 57 were found, and missed by 0.13 eV on average (10% of the gap), and by up to 0.67. DD-r²SCAN's missed by 0.13, HISS's by 0.18 and r²SCAN's by 0.28. Differences within a host missed by 0.14 eV, which is 90% of their mean size, though those over 0.2 eV had the right sign in 93% of pairs. The only three in oxides (Ga₂O₃ and ZnO) were all about 0.4 eV too shallow (34 to 71% of their depth). HSE06's gaps of GaN and AlN are 8% too narrow, and the other hybrids' 5 to 16% too wide. Oxides' gaps may be further off.", "relaxation_energies": "Missed. 20 were too large by 0.17 eV on average (53% of the measured mean), as an offset and not a factor, and the other hybrids' were larger still. In GaN about 0.07 eV of that comes from how the measured ones are defined. Changes within a host were good to 28%, and those over 0.1 eV had the right sign in 96% of pairs. Ten phonon energies were 37% too low, largely as they leave out the ions beyond the cell.", "light": "Missed. All 16 energies were too low, by 0.45 eV on average (17%; DD-r²SCAN's missed by 12% and HISS's by 11%) and by up to 1.3 in ZnO, though changes over 0.2 eV within a host all had the right sign. Ten widths in GaN were within 11% on average, but their order was unreliable.", "cross_sections": "Missed badly. 30 of 44 got a value. The 16 that release under three times their relaxation energy were off by a median factor of 10, and by up to 10⁵. The other 14 were off by a median factor of about 6,000, and by up to 10¹⁰ or more, nearly all too low, as were all 7 at attractive centres.", "barriers": "Missed. The cross-sections' own had a value for only 11, which missed by 0.02 eV on average, or as much as their size. Of the 16 classical barriers on the curves, 8 were under 0.1 eV, and the rest were 0.12 to 2.3 eV. So a high barrier or a small cross-section here doesn't show that the real capture is slow."}, "known_error": "A random sample, of 69 levels of 25 defects, was repeated in HSE06 in a cell about twice as large, at one k-point. In gaps over 2 eV the levels moved by 0.3% of the gap on average, the relaxation energies by 1.5% of their mean and the barriers by 5% of theirs. In narrower gaps those were 1.3%, 7% and 27%, the last mostly in a few cases. Cross-sections typically moved under twofold, but at worst by over 10⁵ (in Ge). By the later, fuller set of those repeats, about one in nine distances between the minima, and one in seven Huang–Rhys factors, moved by 10% or more. Searching 26 crossings in all coordinates changed their barriers by about 20% of their mean, and lowered 5 by over 0.1 eV. In a small cell, VASP's HSE06 repeated 172 sums of the two relaxation energies to 0.3% of their mean in the wider gaps, and to 0.5% in the narrower. In one more it ended in another electronic state, and was 55% higher. A barrier that rests on an extended curve is rough. Searching 61 defects again, with three times the random moves, found a lower state at 7 of their 183 stable charges (4%).", "definitions": "Q is the mass-weighted distance along the straight line from the higher charge's minimum (x = 0) to the lower's (x = 1). A charge's relaxation energy is its energy at the other's structure above its own minimum. Its phonon energy is from the cell's curvature along Q about that minimum, and its Huang–Rhys factor counts the phonons in its relaxation. A barrier on the curves is the least classical energy at which the two states meet, with the carrier at its band's edge. Tunnelling or a crossing off the line can make a real activation energy far lower, and a repulsive centre's field adds to it. Marcus's is (released − λ)²/4λ, for the mean relaxation energy λ, where the two are within twofold. A capture is inverted if it releases more than the final charge's relaxation energy. Light's energies are vertical ones, between the level and that band's edge. They're given where they lie in the gap and both charges keep the carrier on the defect, and don't show that it glows. A width is at half height, for a Gaussian. It takes one vibration along the line for all those in the cell, and so is narrower than they would give wherever soft and stiff ones both take part. A cross-section is for direct capture by many phonons alone, into one final structure, and is the coefficient over √(3kT/m), with the density-of-states mass. It leaves out capture through excited or hydrogen-like states, other vibrations, Auger capture and light, so a real one can be far larger. The carrier is taken to be in its band, though many oxides trap holes by themselves. A host's atom between the sites, with an empty site beside it, has sometimes just swung aside by about 1 Å, with its bonds whole. A small v is a vacancy.", "notes_with_values_in_HSE06_unless_they_name_another_method": ["In this host HSE06 traps a hole with no defect, about 0.12 eV from its band's edge. So a defect binds one only by as much as its level is deeper than that.", "Some of these results are doubtful; see the notes after them."], "band_gap_eV": {"HSE06": 2.6, "DD-r²SCAN": 3.52, "HISS": 3.55, "r²SCAN": 1.67}, "level_above_valence_band_eV": {"HSE06": 0.87, "DD-r²SCAN": 1.44, "HISS": 1.38, "r²SCAN": 0.26}, "distance_between_the_minima_u½Å": {"HSE06": 2.95, "DD-r²SCAN": 3.09, "HISS": 3.25, "r²SCAN": 2.43}, "longest_move_of_an_atom_Å": {"HSE06": 0.16, "DD-r²SCAN": 0.17, "HISS": 0.17, "r²SCAN": 0.14}, "part_of_each_relaxation_energy_from_ions_beyond_the_cell_eV": 0.22, "states": [{"charge": 1, "net_spin_μB": 2, "structure_in_HSE06": "One Be lies 0.84 Å from a 6-fold site of In, with 3 O at 1.58 to 1.66 Å.", "relaxation_is_a_rough_one_from_an_extended_curve_in": "HSE06 and r²SCAN", "relaxation_energy_eV": {"HSE06": 0.97, "DD-r²SCAN": 1.1, "HISS": 1.22, "r²SCAN": 0.56}, "phonon_energy_meV": {"HSE06": 27, "DD-r²SCAN": 28, "HISS": 27, "r²SCAN": 25}, "Huang_Rhys_factor": {"HSE06": 31.0, "DD-r²SCAN": 35.0, "HISS": 39.0, "r²SCAN": 17.0}}, {"charge": 0, "net_spin_μB": 1, "structure_in_HSE06": "One Be lies 0.84 Å from a 6-fold site of In, with 3 O at 1.59 to 1.66 Å.", "relaxation_energy_eV": {"HSE06": 1.11, "DD-r²SCAN": 1.22, "HISS": 1.3, "r²SCAN": 0.65}, "phonon_energy_meV": {"HSE06": 31, "DD-r²SCAN": 31, "HISS": 31, "r²SCAN": 32}, "Huang_Rhys_factor": {"HSE06": 32.0, "DD-r²SCAN": 35.0, "HISS": 38.0, "r²SCAN": 17.0}}], "electron_capture": {"reaction": "Be_In(+1) + e⁻ → Be_In(0)", "centre": "attractive", "energy_released_eV": {"HSE06": 1.74, "DD-r²SCAN": 2.08, "HISS": 2.17, "r²SCAN": 1.41}, "barrier_rests_on_an_extended_curve_in": "HSE06, DD-r²SCAN and r²SCAN", "barrier_on_the_curves_eV": {"HSE06": 0.07, "r²SCAN": "0.3 to 0.4, by where the extension begins"}, "Marcus's_barrier_eV": {"HSE06": 0.12, "DD-r²SCAN": 0.18, "HISS": 0.16, "r²SCAN": 0.27}, "emitted_light_eV": {"HSE06": 0.63, "DD-r²SCAN": 0.87, "HISS": 0.87, "r²SCAN": 0.76}, "its_width_at_0_K_eV": {"DD-r²SCAN": 0.49, "HISS": 0.5, "r²SCAN": 0.35}, "absorbed_light_that_frees_the_carrier_eV": {"DD-r²SCAN": 3.18, "HISS": 3.39}, "no_cross_section": "No usable electron–phonon coupling was obtained."}, "hole_capture": {"reaction": "Be_In(0) + h⁺ → Be_In(+1)", "centre": "neutral", "energy_released_eV": {"HSE06": 0.87, "DD-r²SCAN": 1.44, "HISS": 1.38, "r²SCAN": 0.26}, "barrier_rests_on_an_extended_curve_in": "HSE06, DD-r²SCAN, HISS and r²SCAN", "barrier_on_the_curves_eV": {"HSE06": 0.0, "DD-r²SCAN": 0.03, "HISS": 0.01, "r²SCAN": 0.05}, "Marcus's_barrier_eV": {"HSE06": 0.01, "DD-r²SCAN": 0.02, "HISS": 0.0, "r²SCAN": 0.05}, "emitted_light_eV": {"DD-r²SCAN": 0.34, "HISS": 0.16}, "absorbed_light_that_frees_the_carrier_eV": {"HSE06": 1.98, "DD-r²SCAN": 2.65, "HISS": 2.68, "r²SCAN": 0.91}, "no_cross_section": "No usable electron–phonon coupling was obtained."}, "agreement_between_methods": {"the_level_lies": {"in the gap's lower half": "HSE06, DD-r²SCAN, HISS and r²SCAN"}, "the_lower_barrier_on_the_curves_is": {"the hole's": "HSE06, DD-r²SCAN and HISS"}, "the_electron's_capture_is": {"inverted": "HSE06, DD-r²SCAN, HISS and r²SCAN"}, "the_hole's_capture_is": {"not inverted": "HSE06 and r²SCAN", "inverted": "DD-r²SCAN and HISS"}, "range_of_λ_among_the_hybrids_as_percent_of_its_mean": 19}, "atoms_in_HSE06": {"orbital_that_takes_the_carrier": "By Löwdin's projections at x = 0.5 and one k-point, which can make like atoms differ, it has 73% on O5 (mostly p) and 10% on O8 (mostly p), and 4% on the half of the atoms that is furthest from the defect.", "bonds_and_near_distances_that_change_most_Å_from_+1_to_0": ["In2–O5 2.241 → 2.080", "In1–O5 2.253 → 2.099", "O8–In4 2.291 → 2.177", "In2–O3 2.325 → 2.426", "In3–O5 2.173 → 2.075", "In3–O9 2.174 → 2.267"], "columns": "atom | place at x = 0, in Å from the defect's middle | move to x = 1, in Å | moments at x = 0 and 1, in μB | Bader charges likewise", "nearest_atoms": ["Be1 | 0.00 0.00 0.00 | 0.01 0.00 0.01 | 0.00 0.00 | 1.75 1.75", "O1 | 0.76 -1.19 -0.72 | 0.08 0.04 0.03 | 0.02 0.00 | -1.46 -1.47", "O2 | 0.72 0.61 1.30 | 0.01 0.00 0.03 | 0.03 0.03 | -1.46 -1.45", "O3 | -1.17 0.79 -0.88 | 0.05 0.07 0.03 | 0.04 0.03 | -1.44 -1.45", "O4 | -2.02 1.23 1.76 | 0.00 0.01 0.01 | 0.82 0.82 | -0.78 -0.78", "O5 | -1.99 -2.04 -0.88 | 0.04 0.08 -0.02 | 0.81 0.00 | -0.79 -1.30", "O6 | -1.51 -1.80 2.08 | -0.01 -0.01 0.03 | 0.02 0.01 | -1.28 -1.29", "In1 | -0.22 -2.56 -2.17 | -0.10 0.04 0.09 | 0.01 0.00 | 1.98 1.98", "In2 | -2.77 -0.35 -2.12 | -0.01 -0.09 0.07 | 0.01 0.00 | 1.97 1.96", "In3 | -2.84 -2.95 0.90 | 0.06 0.06 -0.14 | 0.00 0.00 | 1.98 1.98", "O7 | -3.76 3.23 1.61 | 0.00 0.00 -0.01 | 0.07 0.07 | -1.29 -1.29", "O8 | -3.74 -3.98 -0.77 | -0.08 -0.10 0.01 | 0.09 0.00 | -1.27 -1.31", "O9 | -4.28 -4.15 2.01 | 0.03 0.03 -0.02 | 0.00 0.00 | -1.31 -1.31", "In4 | -5.01 -5.46 0.42 | 0.00 0.01 0.00 | 0.00 0.00 | 1.97 1.97"]}, "curves_in_HSE06": {"columns": "x | Q in u½Å | the cell's energy in eV above its own minimum, of Be_In(+1) | of Be_In(0). Brackets mark a point that the curve leaves out, as one charge's electrons are changing their state there or before it, and a dash one that wasn't obtained.", "points": ["-1.88 | -5.56 | 2.592 | (3.584)", "-1.37 | -4.04 | 1.393 | (2.359)", "-0.89 | -2.62 | 0.595 | (1.536)", "-0.43 | -1.26 | 0.139 | (1.056)", "0.00 | 0.00 | 0.000 | (0.888)", "0.25 | 0.74 | 0.048 | 0.530", "0.50 | 1.48 | 0.191 | 0.241", "0.75 | 2.21 | 0.422 | 0.062", "1.00 | 2.95 | (0.713) | 0.000", "1.38 | 4.07 | (1.049) | 0.150", "1.75 | 5.17 | – | 0.614", "2.12 | 6.26 | – | 1.415", "2.49 | 7.37 | – | 2.618"]}, "host_crystal": {"primitive_cell_Å": ["5.0785 5.0785 5.0785", "5.0785 -5.0785 -5.0785", "-5.0785 5.0785 -5.0785"], "supercell_matrix": [[-1, 1, 0], [-1, -1, -2], [-1, -2, -1]], "nearest_image_Å": 14.4, "means_over_directions_in_r²SCAN": {"optical_permittivity": 4.31, "static_permittivity": 10.5, "mean_longitudinal_optical_phonon_meV": 70}, "masses_of_one_band_and_valley_in_HSE06": {"electron": {"density_of_states": 0.22, "harmonic_mean": 0.22}, "hole": {"density_of_states": 5.0, "harmonic_mean": 4.4}}}, "notes_on_the_results": {"notes_with_values_in_HSE06_unless_they_name_another_method": ["The search for starts, in HSE06 or r²SCAN, met a state well under its own lowest Be_In(+1), at this charge or another, in which the host had rearranged further or another defect had formed. That state wasn't taken as a start.", "The search for starts, in HSE06 or r²SCAN, met a state well under its own lowest Be_In(0), at this charge or another, in which the host had rearranged further or another defect had formed. That state wasn't taken as a start.", "In HSE06 the carrier changes its orbital on the defect between the minima. The curves keep to one orbital, so barriers beyond that change are less sure."]}, "run_times": ["HSE06 relaxation and search for lower electronic states in our DFT code, 3 runs (160 atoms): 34 to 67 s each on one H200.", "HSE06 in our DFT code: both charges' relaxations, the points of both curves, and the searches for lower electronic states (160 atoms): 301 s on one H200.", "HSE06 relaxation of the perfect supercell, and band edges in the primitive cell, in our DFT code (160 atoms): 18 s on one H200.", "HSE06 electron–phonon couplings with the band edges in our DFT code (160 atoms): 286 s on one H200.", "DD-r²SCAN in our DFT code: both charges' relaxations, the points of both curves, and the searches for lower electronic states (160 atoms): 349 s on one H200.", "DD-r²SCAN relaxation of the perfect supercell, and band edges in the primitive cell, in our DFT code (160 atoms): 17 s on one H100.", "HISS in our DFT code: both charges' relaxations, the points of both curves, and the searches for lower electronic states (160 atoms): 364 s on one H200.", "HISS relaxation of the perfect supercell, and band edges in the primitive cell, in our DFT code (160 atoms): 38 s on one H200.", "r²SCAN in our DFT code: both charges' relaxations, the points of both curves, and the searches for lower electronic states (160 atoms): 1,772 s on 32 vCPUs (Intel Xeon).", "r²SCAN relaxation of the perfect supercell, and band edges in the primitive cell, in our DFT code (160 atoms): 28 s on 32 vCPUs (AMD EPYC)."]}